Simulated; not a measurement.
{"formula": "Cd4SF6", "space_group": "P4_2/nmc", "property": "band gap", "method": {"name": "HSE06, without phonons or spin–orbit coupling, but for the values that name the coupling", "program": "dft", "known_error": "In our tests on 150 semiconductors to which it gave 1 to 4 eV, HSE06 missed the measured gap by 0.3 eV on average, and was up to about 1 eV too narrow in ionic ones."}, "caution": "The crystal's structure or ground state is in some doubt; see the notes after the results.", "structure": {"origin_choice": 2, "cell": {"a": 7.881, "c": 5.499}, "sites": [["Cd", "8g", 0.25, 0.0151, 0.0147], ["S", "2a", 0.75, 0.25, 0.75], ["F", "4d", 0.25, 0.25, 0.2745], ["F", "8f", 0.5361, 0.4639, 0.25]], "relaxed_in": "r²SCAN", "starting_structure": "a calculated one from the Materials Project"}, "values": {"band_gap_eV": 3.37, "gap_type": "direct", "valence_top_at": "Γ", "conduction_bottom_at": "Γ", "least_direct_gap_eV": 3.37, "band_gap_with_spin_orbit_eV": 3.36}, "ground_state": {"method": "r²SCAN", "program": "dft", "energy_above_hull_meV_per_atom": 27, "band_gap_eV": 2.45, "magnetic_order": "none"}, "notes_on_the_results": {"notes": ["The gap with spin–orbit coupling is HSE06's, less the 0.01 eV that the coupling takes from the gap in r²SCAN on this structure.", "The remaining notes are on the crystal's structure and ground state.", "Another structure of this formula, one from the Materials Project in space group R-3m, lies 6 meV per atom below the crystal."]}, "run_times": {"this_property": ["HSE06 single point with band energies (22 atoms, 45 k-points, bands at 6 k-points): 55 s on 16 vCPUs (Intel Xeon).", "r²SCAN+SOC single point with band energies (22 atoms, 24 k-points, with a search for the band edges over many further k-points): 30 s on 16 vCPUs (Intel Xeon).", "Together these used 23 vCPU-minutes.", "Of these, the runs added for a study of the band edges with spin–orbit coupling (methods run: r²SCAN+SOC) used 8.0 vCPU-minutes.", "A calculation may also rest on runs that weren't added for it."]}}